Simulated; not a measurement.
{"formula": "Rb2TlMn2Cl7", "space_group": "I4/mmm", "property": "band gap", "method": {"name": "HSE06, without phonons or spin–orbit coupling, but for the values that name the coupling", "program": "dft", "known_error": "In our tests on 44 magnetic insulators of 3d metals, HSE06 missed the measured gap, mostly an edge of absorption, by 0.7 eV on average, and was usually too wide."}, "notes": ["Whether the gap is direct is judged in the zone of the magnetic cell, which is twice as large as the crystal's primitive cell and folds its bands.", "Excitations within a partly filled d shell can absorb light far below this gap.", "That is with the moments along c, and is only an estimate, since a magnet's band edges may be other states in the two methods.", "The remaining notes are on the crystal's structure and ground state.", "r²SCAN+U+rVV10 can choose the wrong magnetic order, or give one to a crystal that really has none."], "values": {"band_gap_eV": 5.37, "gap_type": "indirect", "least_direct_gap_eV": 5.42, "band_gap_with_spin_orbit_eV": 4.96, "sizes_of_the_largest_moments_within_atomic_spheres_μB": {"Mn": 4.44}}, "structure": {"cell": {"a": 5.003, "c": 25.943}, "sites": [["Rb", "4e", 0, 0, 0.1812], ["Tl", "2a", 0, 0, 0], ["Mn", "4e", 0, 0, 0.4022], ["Cl", "2b", 0, 0, 0.5], ["Cl", "4e", 0, 0, 0.306], ["Cl", "8g", 0, 0.5, 0.0938]], "relaxed_in": "r²SCAN+U+rVV10 (U = 1.7 eV on Mn)", "starting_structure": "a calculated one from the Alexandria database"}, "ground_state": {"method": "r²SCAN+U+rVV10", "program": "dft", "energy_above_hull_meV_per_atom": 8, "band_gap_eV": 4.64, "band_gap_with_spin_orbit_eV": 4.22, "magnetic_order": "antiferromagnetic"}, "notes_on_the_results": {"notes": ["The gap with spin–orbit coupling is HSE06's, less the 0.41 eV that the coupling takes from the gap in r²SCAN+U+rVV10 on this structure."]}, "run_times": {"this_property": ["HSE06 single point with band energies (24 atoms, 15 k-points, bands at 10 k-points, spin-polarised): 45 s on 32 vCPUs (Intel Xeon)."]}}